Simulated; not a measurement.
{"formula": "ZnMn2Te4", "space_group": "Fd-3m", "property": "band gap", "method": {"name": "HSE06, without phonons or spin–orbit coupling", "program": "dft", "known_error": "In our tests HSE06 and r²SCAN disagreed on which magnets are half-metals, as on Co₂MnSi and Co₂FeSi, and we have no test of one spin's gap against measurement."}, "notes": ["HSE06 exaggerates a metal's splitting of the spins, and can make a half-metal of one that really has no such gap, or no moments.", "The calculation keeps the crystal's symmetry, so it could miss a gap that needs orbitals or charges to order, or atoms to pair.", "The remaining notes are on the crystal's structure and ground state.", "r²SCAN+rVV10 can give a metal moments that are too large, or that the real one lacks, and can choose the wrong order."], "caution": "The crystal's structure or ground state is in some doubt; see the notes after the results.", "structure": {"origin_choice": 2, "cell": {"a": 11.463}, "sites": [["Zn", "8a", 0.125, 0.125, 0.125], ["Mn", "16d", 0.5, 0.5, 0.5], ["Te", "32e", 0.2571, 0.2571, 0.2571]], "relaxed_in": "r²SCAN+rVV10", "starting_structure": "a calculated one from the Materials Project"}, "values": {"band_gap_eV": 0.0, "gap_of_one_spin_eV": 0.76}, "ground_state": {"method": "r²SCAN+rVV10", "program": "dft", "energy_above_hull_meV_per_atom": 38, "band_gap_eV": 0.0, "band_gap_with_spin_orbit_eV": 0.0, "magnetic_order": "ferromagnetic"}, "notes_on_the_results": {"notes": ["It is a half-metal in HSE06: the minority spin has a gap of 0.76 eV, with the Fermi level about 0.2 eV above the gap's lower edge.", "In r²SCAN+rVV10 it isn't a half-metal.", "The remaining notes are on the crystal's structure and ground state.", "The Mn ions lie on a symmetry axis and, by a rough count from the net moment, may have their d level partly filled, and no run started from a Jahn–Teller distortion that alternates from ion to ion. So r²SCAN+rVV10 could have missed a gap that needs such a distortion, or an order of the orbitals or charges."]}, "run_times": {"this_property": ["HSE06 single point with band energies, 2 runs (14 atoms, 4×4×4 k-mesh, bands at 3 k-points, spin-polarised): 3.0 min each on 32 vCPUs (AMD EPYC).", "PBEsol+U single point, 2 runs (14 atoms, 2×2×2 k-mesh, spin-polarised): 5 to 7 s each on 4 vCPUs (AMD EPYC).", "PBEsol+U search for the lowest filling of the orbitals (14 atoms, 2×2×2 k-mesh, spin-polarised, light settings): 7 s on 4 vCPUs (AMD EPYC).", "Together these used 3.2 vCPU-hours."]}}